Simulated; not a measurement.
{"formula": "BaHCl", "space_group": "P4/nmm", "property": "electric field gradients and quadrupole couplings", "method": {"name": "r²SCAN", "program": "dft", "known_error": "In our tests on 74 crystals, 83 quadrupole couplings of various elements lay typically 10% from the measured ones, and within 25% four times in five, though small ones can be far off."}, "notes": ["The gradients are for atoms at rest. Vzz is the tensor's principal value of largest size. A coupling is the size of eQVzz/h, for the isotope's tabulated quadrupole moment Q (Stone, IAEA, INDC(NDS)-0833, 2021).", "Our tests had no ²H.", "The remaining notes are on the crystal's structure and ground state.", "The gap in r²SCAN is typically 20 to 30% too narrow, by our tests."], "values": {"sites": {"Ba": {"Vzz_1e21_V_per_m2": 0.32, "asymmetry": 0.0, "isotope": "137Ba", "quadrupole_coupling_size_MHz": 1.8, "highest_NQR_line_MHz": 0.9}, "H": {"Vzz_1e21_V_per_m2": 0.0}, "Cl": {"Vzz_1e21_V_per_m2": -0.96, "asymmetry": 0.0, "Vzz_axis": "along c (towards a neighbouring Ba)", "isotope": "35Cl", "quadrupole_coupling_size_MHz": 1.9, "highest_NQR_line_MHz": 0.951}}}, "structure": {"origin_choice": 2, "cell": {"a": 4.401, "c": 7.233}, "sites": [["Ba", "2c", 0.25, 0.25, 0.2075], ["H", "2a", 0.75, 0.25, 0], ["Cl", "2c", 0.25, 0.25, 0.654]], "relaxed_in": "r²SCAN", "starting_structure": "a measured one from the Crystallography Open Database"}, "ground_state": {"method": "r²SCAN", "program": "dft", "energy_above_hull_meV_per_atom": 0, "magnetic_order": "none"}, "notes_on_the_results": {"notes": ["By Löwdin's projections, Cl's p orbital along the axis of Vzz holds 1.83 electrons, and the two across it 1.82 each on average. These counts move charge from anions to cations, so they compare only between sites with like neighbours, and to about 0.03 electron. In our tests an imbalance of under 0.2 electron followed the gradient poorly.", "At H, Vzz is under 0.005 in size, and is counted as zero."]}, "run_times": {"this_property": ["r²SCAN single point with electric field gradients (6 atoms, 294 k-points): 5 s on 4 vCPUs (AMD EPYC).", "r²SCAN single point (6 atoms, 294 k-points): 5 s on 4 vCPUs (AMD EPYC).", "Together these used 40 vCPU-seconds."]}}